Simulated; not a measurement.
{"title": "Sc dissolved in ZrC", "series": ["Guests in ZrC, on the Zr site", "Sc in conducting carbides, on a metal's site"], "method": "Plane-wave PAW DFT in our DFT code, in a neutral periodic cell of the ideal crystal, of fixed size, at 0 K, with no zero-point energy or spin–orbit coupling. The learned potential PET-OMat-S 1.0 proposed starting structures, and gives none of the values. r²SCAN relaxed them with quicker settings: a 2×2×2 k-mesh, a smearing of 0.2 eV, coarser grids, larger cores for a host's late metals, and plane waves that fade out around 390 eV. r²SCAN's energies are single points at those structures, on a 5×5×5 mesh (interpolated from a coarser one) with that cutoff at 390 eV and a search for lower electronic and magnetic states, and are extrapolated from a smearing of 0.1 eV to none. PBEsol, RPBE and optB86b-vdW gave single points on the coarse mesh, with spin only where r²SCAN has moments and with those structures stretched to each one's own lattice, and take r²SCAN's correction for the mesh.", "definitions": "A solution energy is that of putting one guest atom in the crystal, and is positive where that costs energy. The guest comes from hexagonal close-packed Sc. A removed host atom goes to a reservoir at either of two limits. Each is where the host meets that pure element (hexagonal close-packed Zr; diamond) or, if that comes first, where the other element's vacancies cost nothing. Each method has its own limits, which are named as in r²SCAN. These are outer bounds, which ignore antisites, the host's other compounds and any that the guest would form. A relaxation volume is by how much the defect would swell a free crystal, from the cell's pressure. The strain energy is roughly what that swelling would take off the solution energy, and hasn't been taken off. A route's highest saddle includes the making of any vacancy, and so is its activation energy in equilibrium, along its easiest direction. Routes and sites that aren't listed aren't compared, and may be lower.", "known_errors": "These solution energies haven't been checked against measurements. In compounds, activation energies were on average 51% off the measured ones, and 9 of 10 were too high. That misses our mark for the values. In tests, a final mesh 1.6 times as dense moved 9 solution energies by 0.03 eV on average (0.9% of their size, and 0.06 eV at most). Cells of twice the size moved 15 solution energies by 0.05 eV on average (1.4% of their size, and 0.19 eV at most). VASP in our DFT code's place moved 9 solution energies by 0.01 eV on average (0.3% of their size, and 0.03 eV at most).", "doubts": ["Some of these results are doubtful; see the notes after them."], "host": {"name": "ZrC", "structure": "rock salt", "space_group": "Fm-3m (225)", "r²SCAN lattice constants, Å": [4.712, 4.712, 4.712], "r²SCAN bulk modulus, GPa": 230, "supercell": "128 sites, at least 13.33 Å from their images", "formation energy, eV per atom": {"r²SCAN": -1.06, "PBEsol": -0.93, "RPBE": -0.92, "optB86b-vdW": -0.99}, "r²SCAN mean Bader charges, e": {"Zr": 2.0, "C": -2.0}, "r²SCAN chemical potentials, in eV from the pure elements'": {"Zr-rich (where C vacancies cost nothing)": {"Zr": -0.98, "C": -1.14}, "C-rich": {"Zr": -2.13, "C": 0.0}}}, "sites": {"on the Zr site": {"solution energy, eV": {"against pure Zr": {"r²SCAN": 0.97, "PBEsol": 1.01, "RPBE": 0.99, "optB86b-vdW": 0.93}, "Zr-rich (where C vacancies cost nothing)": {"r²SCAN": -0.02, "PBEsol": 0.11, "RPBE": 0.02, "optB86b-vdW": 0.14}, "C-rich": {"r²SCAN": -1.16, "PBEsol": -0.86, "RPBE": -0.86, "optB86b-vdW": -1.05}}, "agreement": "r²SCAN, PBEsol, RPBE and optB86b-vdW put its value against pure Zr from 0.93 to 1.01 eV, a spread of 8% of r²SCAN's value.", "in r²SCAN": {"guest's nearest atoms' distances, Å": {"C": [2.37, 2.37, 2.37, 2.37, 2.37, 2.37]}, "guest's Bader charge, e": 1.73, "guest's Bader volume, Å³": 9.3, "guest's moment, μB": 0.0, "relaxation volume, Å³": -0.8, "those distances in the perfect crystal, Å": {"C": [2.36, 2.36, 2.36, 2.36, 2.36, 2.36]}, "guest's distance from the site, Å": 0.0, "largest move of a host atom, Å": 0.02, "strain energy of the fixed cell, eV": 0.0, "atoms around the guest (x y z from it, Å)": "C 0.00 -2.37 0.00; C -2.37 0.00 0.00; C 0.00 0.00 -2.37; C 0.00 0.00 2.37; C 2.37 0.00 0.00; C 0.00 2.37 0.00; Zr -2.35 -2.35 0.00; Zr -2.35 0.00 2.35; Zr 0.00 2.35 -2.35; Zr 2.35 -2.35 0.00; Zr -2.35 2.35 0.00; Zr 2.35 0.00 -2.35; Zr -2.35 0.00 -2.35; Zr 0.00 -2.35 -2.35; Zr 0.00 -2.35 2.35; Zr 2.35 0.00 2.35; Zr 0.00 2.35 2.35; Zr 2.35 2.35 0.00"}}}, "compared": {"Zr-rich (where C vacancies cost nothing)": {"each route's highest saddle over the guest on its lowest site, eV": {"by Zr vacancies": {"r²SCAN": 11.53, "PBEsol": 11.64, "RPBE": 10.57, "optB86b-vdW": 11.76}}}, "C-rich": {"each route's highest saddle over the guest on its lowest site, eV": {"by Zr vacancies": {"r²SCAN": 10.38, "PBEsol": 10.67, "RPBE": 9.7, "optB86b-vdW": 10.58}}}}, "notes_on_the_results": {"doubts": ["The route by Zr vacancies has doubts, which its own record lists."]}, "run_times": ["r²SCAN relaxation of the perfect supercell, in our DFT code (128 atoms): 56 s on 16 vCPUs (AMD EPYC).", "r²SCAN single points at the full cutoff, on the fine mesh with a search for lower electronic states, and on the coarse mesh, in our DFT code (128 atoms): 667 s on 16 vCPUs (AMD EPYC).", "single points in PBEsol, RPBE, optB86b-vdW, in our DFT code (128 atoms): 83 s on 8 vCPUs (AMD EPYC).", "relaxations of a reference crystal or molecule in each functional, in our DFT code, 8 runs (2 to 8 atoms): 4 to 13 s each on 8 vCPUs (AMD EPYC).", "a search for single sites' forms with the learned potential PET-OMat-S 1.0, which only proposes structures (128 atoms): 62 s on 4 vCPUs (AMD EPYC).", "r²SCAN relaxations of one site, in our DFT code (128 atoms): 95 s on 8 vCPUs (AMD EPYC 9755).", "r²SCAN single points at the full cutoff, on the fine mesh with a search for lower electronic states, and on the coarse mesh, in our DFT code (128 atoms): 26 s on one H100.", "single points in PBEsol, RPBE, optB86b-vdW, in our DFT code (128 atoms): 9 s on one H100."]}